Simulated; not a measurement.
{"formula": "ScIrPtSn", "space_group": "F-43m", "property": "orbital make-up of the electronic states", "method": {"name": "r²SCAN, with Löwdin's projections of the states", "program": "our DFT code", "known_error": "In our tests on 61 crystals, our DFT code and VASP agreed within 0.05 eV on a centre and 1 point on a share nine times in ten, but another choice of orbitals often changes a share by 10 to 60% of itself, and typically moves a centre by 0.1 eV, or by 0.3 for an early metal's d and 0.7 for a metal's p."}, "notes": ["Our DFT code projects the states on free atoms' orbitals, made orthogonal by Löwdin's method, and our own script averages over energy, so counts and shares are approximate.", "A shell's centre is the mean energy of the middle 80% of its filled states, over all its element's atoms, and its marks are the means around their 10% and 90% points. Its count includes its share of the bonds, so a formally empty shell has one too.", "Energies are from the Fermi level, and states are counted down to −12 eV, or −17 for Sc 3d, Sn 5s and Sn 5p. A shell may have gaps between its marks, so its centre is a mean and needn't be a level. Weight in a distant band can pull a mark far out, and the centre too.", "Densities of states are of both spins, and are converged to about 5%, except beside narrow peaks and in dips. Those at the Fermi level are averaged over about 0.1 eV, so beside a steep edge they take in its tail.", "The rest of the states lies in shells that aren't named, such as most elements' outer s, or in no orbital, as between the atoms. Most metals' empty p shells aren't projected on, so their neighbours' counts and shares take in part of that weight.", "The d shell of Sc is wide enough to take in part of the neighbours' states, so its weight in the filled states and at the Fermi level can be too high.", "These states are calculated without spin–orbit coupling, which would split Ir 5d, Pt 5d and Sn 5p."], "values": {"filled_shells": {"Sc 3d": {"electrons_per_atom": 1.9, "centre_eV": -3.17, "lower_mark_eV": -6.4, "upper_mark_eV": -0.6}, "Ir 5d": {"electrons_per_atom": 8.2, "centre_eV": -2.8, "lower_mark_eV": -5.0, "upper_mark_eV": -1.1}, "Pt 5d": {"electrons_per_atom": 9.1, "centre_eV": -3.87, "lower_mark_eV": -5.5, "upper_mark_eV": -1.8}, "Sn 5s": {"electrons_per_atom": 1.3, "centre_eV": -8.94, "lower_mark_eV": -10.3, "upper_mark_eV": -3.2}, "Sn 5p": {"electrons_per_atom": 2.8, "centre_eV": -4.65, "lower_mark_eV": -6.7, "upper_mark_eV": -1.3}}, "states_at_the_fermi_level_per_eV_per_atom": 0.58, "mean_states_per_eV_per_atom_in_ranges_from_the_fermi_level": {"−1.5 to 0 eV": 0.41, "−0.3 to 0 eV": 0.69, "0 to 0.3 eV": 0.5, "0 to 1.5 eV": 0.47}, "shares_at_the_fermi_level_percent": {"Ir 5d": 36, "Pt 5d": 18, "Sc 3d": 16, "Sn 5p": 14, "Sn 5s": 4, "the rest": 11}, "states_at_the_fermi_level_per_eV_per_atom_of_its_element": {"Sc 3d": 0.37, "Ir 5d": 0.83, "Pt 5d": 0.42, "Sn 5s": 0.098, "Sn 5p": 0.34}}, "structure": {"cell": {"a": 6.504}, "sites": [["Sc", "4a", 0, 0, 0], ["Ir", "4c", 0.25, 0.25, 0.25], ["Pt", "4d", 0.75, 0.75, 0.75], ["Sn", "4b", 0.5, 0.5, 0.5]], "relaxed_in": "r²SCAN", "starting_structure": "a calculated one from the Alexandria database"}, "ground_state": {"method": "r²SCAN", "program": "our DFT code", "energy_above_hull_meV_per_atom": 149, "magnetic_order": "none"}, "notes_on_the_results": {"notes": ["Within 1.5 eV of the Fermi level the density of states, per eV and atom and averaged over about 0.1 eV, is highest (0.89) at −0.40 eV. It stays above half of that from −0.62 to +1.03 eV. Within 1.5 eV of the Fermi level it is lowest (0.073) at −0.90 eV."]}, "run_times": {"this_property": ["Our DFT code, r²SCAN single point with density of states (4 atoms, 10×10×10 k-mesh, 18×18×18 k-mesh for the density of states): 36 s on 4 vCPUs (Intel Xeon)."]}}